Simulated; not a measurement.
{"subject": "Segregation of H as an interstitial to the coincidence interface of RuAl(110) with O-terminated α-quartz SiO2(0001)", "series": ["Guests as interstitials at the coincidence interface of RuAl(110) with O-terminated α-quartz SiO2(0001), in which the guest changes", "H as an interstitial at the interfaces of RuAl (CsCl type), in which the other material or the faces that meet changes"], "method": "Plane-wave PAW r²SCAN, at a cutoff of 540 eV, with no spin–orbit coupling, zero-point energy or entropy. The periodic cell has 234 sites and one guest for every 1.26 nm² of the interface, 8.4 Å from its images. Its size is fixed, and its second interface, whose atoms are held, is 13.8 Å away across the RuAl. The learned potential PET-MAD proposed forms at the interface from 66 starts. r²SCAN relaxed 7 of those forms, mostly the likeliest to be lowest. The perfect crystal, in a cell of 128 sites, was searched likewise. One of the forms at the interface came instead from our search for this guest's hops. The potential also started the guest on the host's sites, with that atom pushed into a hole or onto the face, and in further holes. Forms that DFT found lower from those are included. Throughout, the perfect crystal included, the guest is an added atom. It may prefer another sort of site, which isn't compared here. A guest beside a vacancy wasn't tried, and a large one may lie lower there. Nor was it tried on the sites of the SiO2 or inside that, where it may lie lower. Relaxations ran to 0.015 eV/Å, looser than the program's default, on 3 k-points with a Gaussian smearing of 0.25 eV. Each energy is a single point on 19 k-points, at a smearing of 0.15 eV, with a search for lower electronic states, extrapolated to no smearing. In those the program solves a few k-points and interpolates to the rest, which isn't its default, and the search's trials take a coarser mesh. The other cells' meshes are about as dense. The other methods are such single points on r²SCAN's lowest structures, scaled to their own volume of RuAl: PBEsol (510 eV, lengths × 0.9975) and RPBE (510 eV, lengths × 1.0131). Neighbours are an element's atoms up to 1.25 times as far as its nearest. A segregation energy is a form's energy less that of the guest's lowest form in the perfect crystal, so a negative one means that the interface binds it. Whether the guest would dissolve or precipitate isn't tested.", "known_errors": "In our tests on 6 cases at interfaces, twice the area moved the lowest segregation energy by 0.04 eV on average (8% of the mean size, and at most 0.11 eV), and the change in the work of separation by 0.07 eV on average (8% of the mean size, and at most 0.18 eV). Harder searches on other potentials found a form over 0.05 eV lower, in the bulk or at the interface, in none of 20 random cases, and on the faces in 4 of 20. None of those tests had a compound wire or SiO2. An added guest in a conducting compound has many forms. ", "lab_check": "Too few measurements could be compared to pass or fail our segregation energies at interfaces. Against the only one, a loosely measured enthalpy at Al's interface with Al₂O₃, r²SCAN bound the guest too weakly, by 57% of the measured size.", "clean_interface": {"method": "r²SCAN", "surface_cells_of_wire_and_partner": [10, 6], "angle_between_their_shortest_lattice_vectors_deg": 0.0, "wire_strain_percent": 0, "partner_principal_strains_percent": [1.1, -1.0], "wire_thickness_A": 13.8, "partner_thickness_A": 10.7, "wire_atoms_in_a_full_layer": 20, "wire_atoms_added_at_the_interface": 12, "wires_outer_layers": [{"atoms": 12, "spacing_from_the_partners_first_layer_A": 1.12}], "pairs_across_the_interface": {"Al-O": {"shortest_A": 1.73, "within_2.24_A": {"pairs_per_nm2": 15.1, "mean_A": 1.89}}, "Al-Si": {"shortest_A": 2.64, "within_2.78_A": {"pairs_per_nm2": 0.8, "mean_A": 2.64}}, "Ru-O": {"shortest_A": 2.17, "within_2.54_A": {"pairs_per_nm2": 1.6, "mean_A": 2.18}}, "Ru-Si": {"shortest_A": 3.04, "within_3.08_A": {"pairs_per_nm2": 0.8, "mean_A": 3.04}}}, "work_of_separation_J_m2": 6.27, "parted_face": "The faces keep the interface's own arrangement or number of atoms, so they aren't both perfect.", "work_of_adhesion_against_a_perfect_face_J_m2": 5.44, "work_of_parting_one_layer_within_the_wire_J_m2": 3.55, "bonds_that_the_partners_bare_face_formed_A": {"O-O": [1.61, 1.61, 1.61, 1.61, 1.61, 1.62]}, "partner": "Every layer of it has distorted, by 0.17 to 1.03 Å.", "doubts": ["Some of these results are doubtful; see the notes after them."], "found_by": "learned potentials' searches over translations and the number of the wire's formula units, with the lowest forms relaxed in r²SCAN. The orientation and termination were chosen, and the interface was kept sharp.", "antisites": "The clean interface already has Ru on sites of the crystal's Al (2.4 to 2.6 Å from the plane). Sites here are named by their atoms in the clean cell. So a guest or vacancy in such an atom's place is really on the other sublattice, and its binding includes that antisite's removal, while the other element in its place restores the crystal's order.", "notes_on_the_results": {"doubts": ["It has an electronic state 0.10 eV a cell below the one in which it was relaxed."]}}, "doubts": ["Some of these results are doubtful; see the notes after them."], "in_the_perfect_crystal": [{"form": "interstitial", "r²SCAN": {"nearest_site_of_the_clean_cell_A": 1.62, "guest_to_neighbours_A": {"Ru": [1.67, 1.67], "Al": [1.84, 1.84]}, "guest_Voronoi_volume_A3": 7.5, "largest_move_of_the_host_A": 0.12, "guest_Bader_charge_e": -0.55}}], "at_the_interface": [{"form": "near a site of Al, whose atom it has pushed into a hole, 1.4 Å from the plane", "such_places_per_nm2": 0.79, "r²SCAN": {"site_without_the_guest": {"neighbours": "2 O at a mean 1.94 Å and 2 Ru at a mean 2.50 Å", "Voronoi_volume_A3": 15.4}, "guest_to_the_pushed_atom_A": 2.95, "guest_off_that_site_A": 1.48, "guest_to_neighbours_A": {"Ru": [1.77, 1.85], "Al": [2.11]}, "guest_Voronoi_volume_A3": 14.9, "largest_move_of_the_host_but_for_the_pushed_atom_A": 0.75, "guest_Bader_charge_e": -0.36, "segregation_energy_eV": -1.17}}, {"form": "interstitial, 0.5 Å from the plane, towards the SiO2", "such_places_per_nm2": 0.79, "r²SCAN": {"nearest_site_of_the_clean_cell_A": 1.84, "guest_to_neighbours_A": {"Ru": [1.66], "Al": [1.95, 2.19]}, "guest_Voronoi_volume_A3": 12.7, "largest_move_of_the_host_A": 0.65, "guest_Bader_charge_e": -0.47, "segregation_energy_eV": -1.1}}, {"form": "interstitial, 0.8 Å from the plane", "such_places_per_nm2": 0.79, "r²SCAN": {"nearest_site_of_the_clean_cell_A": 1.76, "guest_to_neighbours_A": {"Ru": [1.68], "Al": [1.95, 1.99]}, "guest_Voronoi_volume_A3": 13.4, "largest_move_of_the_host_A": 0.62, "guest_Bader_charge_e": -0.56, "segregation_energy_eV": -1.02}}, {"form": "interstitial, 0.8 Å from the plane", "such_places_per_nm2": 0.79, "r²SCAN": {"nearest_site_of_the_clean_cell_A": 1.71, "guest_to_neighbours_A": {"Ru": [1.66], "Al": [1.91, 1.94]}, "guest_Voronoi_volume_A3": 11.2, "largest_move_of_the_host_A": 0.63, "guest_Bader_charge_e": -0.6, "segregation_energy_eV": -1.0}}, {"form": "interstitial, 0.6 Å from the plane, towards the SiO2", "such_places_per_nm2": 0.79, "r²SCAN": {"nearest_site_of_the_clean_cell_A": 1.72, "guest_to_neighbours_A": {"Ru": [1.66], "Al": [1.84]}, "guest_Voronoi_volume_A3": 13.5, "largest_move_of_the_host_A": 0.63, "guest_Bader_charge_e": -0.47, "segregation_energy_eV": -0.9}}, {"form": "interstitial, 0.8 Å from the plane", "such_places_per_nm2": 0.79, "r²SCAN": {"nearest_site_of_the_clean_cell_A": 1.4, "guest_to_neighbours_A": {"Ru": [1.7], "Al": [1.88, 1.96]}, "guest_Voronoi_volume_A3": 13.1, "largest_move_of_the_host_A": 0.82, "guest_Bader_charge_e": -0.61, "segregation_energy_eV": -0.87}}], "lowest_form": {"segregation_energy_eV": {"r²SCAN": -1.17, "PBEsol": -1.01, "RPBE": -1.04}, "agreement": "The methods agree on the sign. In r²SCAN, PBEsol and RPBE the interface binds the guest. They span 0.16 eV, or 14% of the largest."}, "cohesion": {"method": "The cell is parted between its two materials by 13 Å of vacuum, with a dipole correction, and relaxed. The change in the work of separation is the guest's energy on the faces less that in its lowest form at the interface (Rice and Wang's measure), so a positive one strengthens it and a negative one embrittles it. This is ideal brittle parting, with no plasticity, and it matters only as far as the guest gathers there. r²SCAN relaxed 7 of the potential's forms on the faces. The two materials stay joined at the cell's second interface.", "lab_check": "This sort missed its lab check, of the sign of a guest's effect on adhesion. With the guest in the lowest form that counted on either face, r²SCAN (in some cases r²SCAN+rVV10) had the right sign in 12 of 13 cases where it lowers a measured adhesion, and in 6 of 11 where it raises one (3 of 11 before we found values on oxides' faces unsound, and stopped counting them). With the guest kept on the wire's face those were 9 of 13 and 9 of 11. Most of the measurements are loose, and a bare face can be far more reactive than a real one.", "doubts": ["The bare oxygen-rich face is far more reactive than a real one, and the lowest way of pairing its oxygens wasn't searched for.", "Some of these results are doubtful; see the notes after them."], "with_the_guest_on_the_face_of_the_wire": {"form": "added, 1.2 Å beyond the outermost plane of the face of RuAl, with an atom of Ru pushed out of its site", "r²SCAN": {"site_without_the_guest": {"neighbours": "3 Ru at a mean 2.77 Å and 5 Al at a mean 2.58 Å"}, "guest_to_the_pushed_atom_A": 1.73, "guest_off_that_site_A": 2.38, "guest_to_neighbours_A": {"Ru": [1.73], "Al": [1.9]}, "largest_move_of_the_host_but_for_the_pushed_atom_A": 0.45, "guest_Bader_charge_e": -0.5, "change_in_work_function_eV": 0.14, "segregation_energy_eV": -1.05}, "change_in_work_of_separation_eV_per_guest": {"r²SCAN": 0.12, "PBEsol": 0.09, "RPBE": 0.06}, "at_this_coverage": {"r²SCAN": {"J_m2": 0.02, "percent_of_the_clean_work": 0.2}}, "agreement": "The methods agree on the sign. In r²SCAN, PBEsol and RPBE it raises the work of this parting, which may not be the easiest. They span 0.06 eV, or 50% of the largest."}, "with_the_guest_on_the_face_of_the_other_material": "No value is given. That parting may be the easier one.", "notes_on_the_results": {"doubts": ["In r²SCAN and RPBE, on the faces, the cell without the guest is magnetic, which may be an artefact.", "The clean RuAl parts more easily within itself, so this isn't where the joint would break, and its own atoms may also gain by staying on the other face.", "So its faces are metastable, and the value of a guest that disturbs them is unsure by up to about 1.3 eV."]}}, "structure": {"about": "The lowest form at the interface, relaxed in r²SCAN, in Å, from the guest outwards. The interface is normal to z.", "cell": [[0.0, 8.436, 0.0], [-14.914, 0.0, 0.0], [-0.48, -0.466, 24.499]], "atoms": "H 0.00 0.00 0.00; Ru 1.37 0.54 -0.97; Ru -1.36 0.38 -1.19; Al 0.08 -1.77 -1.14; Al -2.70 0.41 0.95; Al -0.01 2.63 -1.33; Al 1.44 2.41 0.91; Al 2.93 0.11 0.90; Al 0.02 0.45 -3.35; O -2.15 1.62 2.09; O 2.52 -1.41 1.90; O -2.70 -0.96 2.02; O 0.15 -2.65 2.30; Al 2.92 -1.62 -1.33; O 0.61 -0.40 3.53; O 0.09 3.03 1.98; Ru -3.08 -1.65 -1.09; Si 1.27 -1.76 2.98; O 2.69 1.58 2.04; Al -0.06 -3.77 1.00; Ru -1.51 -1.69 -3.19; Al -2.79 2.55 -1.16; Ru 1.45 -1.68 -3.27; Si -1.15 2.49 2.95; Ru -1.46 -3.75 -1.06; Al 3.11 2.49 -1.25; Ru 1.63 -3.90 -0.79; Al 2.98 0.43 -3.22; Ru -1.49 2.55 -3.29; Ru 1.54 2.55 -3.28; Al -2.93 0.46 -3.30; Al 3.24 -2.94 0.96; Ru -4.34 0.50 -1.15; Ru 4.50 0.40 -0.99; O -0.47 1.81 4.26; Al -3.04 -3.65 0.75; Si 0.14 0.43 4.83; Al 0.03 -3.79 -3.24; Si -3.62 -1.79 3.01; Ru -4.51 2.39 0.66; O 1.98 -2.52 4.21; Si 3.84 2.34 2.96; O -1.99 3.77 3.50; O -4.14 -3.06 2.10; Ru 1.50 0.43 -5.39; Ru -1.49 0.44 -5.41; O -2.79 -2.35 4.29; Al -0.02 -1.68 -5.40; Ru -4.43 -1.69 -3.20; Ru 4.46 -1.68 -3.29; Al 2.96 -3.79 -3.27; Al -2.96 -3.82 -3.27; O -0.98 -0.29 5.75; O 2.99 3.56 3.59; Ru -5.62 -1.65 -0.96; Al 0.01 2.55 -5.37; O 1.47 0.67 5.73; Ru 4.46 -3.79 -1.15; O 4.69 -3.10 2.16; Ru -4.50 -3.86 -1.19; Ru -4.54 2.53 -3.14; Al -6.04 0.40 0.83; Ru 4.54 2.53 -3.26; O 5.11 2.72 2.04; O 4.36 1.36 4.11; O -4.89 -0.97 3.60; Al 5.80 -1.70 -1.21; Al 6.12 0.56 1.05; Al -2.94 -1.68 -5.36; O 4.65 -1.24 4.12; Al 2.96 -1.69 -5.36; O -3.55 0.34 5.48; Si -2.36 -3.81 4.82; O 6.21 -0.94 2.11; Al -3.02 2.54 -5.37; Al 2.98 2.55 -5.40; Ru 6.09 2.52 -1.10; Si 2.56 -3.89 4.81; Si 5.58 -2.06 3.09; Ru -1.50 -3.79 -5.36; Ru 1.48 -3.78 -5.37; Al -5.94 0.42 -3.24; Al 5.93 0.38 -3.28; Ru -6.24 2.52 -1.02; Al -5.72 -3.67 1.19; O -1.05 -3.69 5.75; Si -5.00 0.13 4.80; Si -2.39 -0.10 6.53; Ru -4.47 0.40 -5.33; Si 4.87 0.11 4.98; Ru 4.46 0.43 -5.37; O -5.72 3.33 2.28; Al 5.63 4.10 0.98; O -5.53 1.50 4.15; O 1.45 3.87 5.76; Si 2.47 0.08 6.83; O 3.98 -0.01 6.30; Ru 7.40 0.32 -1.16; Al 0.02 0.43 -7.52; Si -6.54 2.23 3.12; O -7.24 1.14 2.11; O 2.05 -1.41 7.28; Ru -7.44 -1.96 0.66; O -0.31 2.68 7.25; O 3.88 -3.58 5.67; Al 5.98 -3.76 -3.25; O -3.59 3.99 5.66; Ru 1.48 -1.68 -7.48; Al -5.99 -3.81 -3.27; Ru -1.52 -1.66 -7.50; Ru -4.47 -3.77 -5.34; Si 0.12 -4.33 6.64; O -2.76 -1.49 7.29; Ru 4.48 -3.79 -5.36; Ru -1.49 2.54 -7.47; Ru 1.46 2.55 -7.48; O -2.27 1.05 7.67; Al 2.97 0.44 -7.49; Al -3.02 0.45 -7.49; Ru -7.35 -1.70 -3.12; Al 6.00 -1.68 -5.34; Al -5.99 -1.68 -5.38; O 6.70 -2.87 3.95; Al -0.04 -3.77 -7.48; Ru 7.44 -3.75 -0.99; Al -5.93 2.54 -5.38; O 6.41 0.30 5.42; Al 5.95 2.53 -5.41; O -6.03 -0.39 5.93; Ru 7.42 2.51 -3.24; O 2.51 1.07 8.11; O 0.40 -3.33 7.88; Si -1.30 2.11 8.39; O 7.25 3.00 3.98; Si 1.20 -2.08 8.47; Ru 4.47 -1.68 -7.43; Ru -4.45 -1.69 -7.45; Al 2.97 -3.79 -7.49; Al -2.97 -3.80 -7.51; O -6.14 -3.78 5.39; O 4.30 2.90 7.36; Ru 4.47 2.55 -7.49; Ru -4.49 2.55 -7.49; O 0.21 -0.97 9.06; Si -4.99 -4.20 6.45; Ru 7.47 0.44 -5.33; Si 4.88 -4.14 6.80; Si -3.85 -2.04 8.36; O -5.37 2.86 7.22; O -4.86 -3.01 7.54; Si 3.49 2.26 8.60; Al -5.95 0.43 -7.47; Al 5.96 0.44 -7.48; Si 7.27 -4.08 4.87; Al -0.08 -1.64 -9.55; O -0.46 1.46 9.58; O 6.33 4.09 6.15; Ru -1.54 0.45 -9.61; Ru 1.52 0.40 -9.69; O -2.15 3.31 9.03; O 4.97 -3.06 8.00; Al 0.00 2.54 -9.59; Ru 7.46 -3.82 -5.34; Si -7.46 -0.06 6.61; Al 3.02 -1.69 -9.50; O -4.61 -0.80 9.03; O 2.56 3.37 9.29; Al -3.00 -1.67 -9.63; O 6.94 -1.38 7.39; O 2.18 -2.54 9.69; Si 0.07 0.10 10.26; Al 2.90 2.60 -9.52; Al 5.99 -3.79 -7.47; Al -5.99 -3.77 -7.49; Al -3.02 2.56 -9.54; Ru 1.42 -3.75 -9.61; O -3.17 -2.85 9.57; Ru -1.48 -3.79 -9.69; O 5.14 -0.76 9.21; Ru 4.42 0.50 -9.65; Si 6.00 -1.96 8.58; Ru -4.48 0.45 -9.66; O -7.35 1.17 7.64; Ru 7.45 -1.67 -7.46; Si -6.36 2.24 8.36; O 4.55 1.73 9.69; Ru 7.48 2.54 -7.49; O -5.55 1.52 9.56; O 1.40 0.46 11.12; Al 5.86 -1.61 -9.47; Ru -4.50 -3.78 -9.61; Ru 4.52 -3.81 -9.60; Al -5.87 -1.64 -9.48; Si -2.45 -4.12 10.25; O -0.99 -0.50 11.34; Si 2.47 -3.94 10.41; Si -4.98 0.18 10.27; Si 5.04 0.36 10.36; Al -0.10 0.61 -11.53; Al 6.03 2.55 -9.53; Al -5.98 2.54 -9.64; Ru 1.49 -1.69 -11.50; O -1.18 -3.57 11.10; O -3.78 0.61 11.28; Ru -1.31 -1.68 -11.78; Ru -1.60 2.64 -11.62; Al -3.00 0.19 -11.65; O -7.22 3.44 9.00; Ru 1.54 2.53 -11.69; Ru 7.46 0.42 -9.62; O 6.88 -2.64 9.74; O 3.99 -0.12 11.55; Al 2.88 0.38 -11.95; O 1.31 -4.34 11.52; O -3.35 3.54 11.39; Al 3.00 -3.81 -11.49; Al -3.07 -3.48 -11.58; Ru 4.44 -1.65 -11.58; Al 0.07 -3.87 -11.92; Ru 4.41 2.45 -11.49; O 3.75 -3.88 11.42; Ru -4.25 2.50 -11.74; O -6.03 -0.60 11.25; Ru 7.43 -3.69 -9.74; Ru -4.81 -1.66 -11.80; O 6.35 0.50 11.29; Al 6.02 0.32 -11.61; Al -6.01 0.62 -11.67; O -6.19 -3.77 11.21; Si -7.49 -4.06 10.29; O 6.33 3.65 11.24; Ru 7.43 -1.80 -11.41; Al 5.76 -3.78 -11.90; Al -5.86 4.39 -11.65; Ru 7.29 2.57 -11.71"}, "notes_on_the_results": {"doubts": ["In r²SCAN, at the interface, the final single point has forces of up to 0.26 eV/Å, so the form may lie somewhat lower.", "In r²SCAN and RPBE, at the interface, the cell without the guest is magnetic, which may be an artefact."]}, "run_times": ["relaxations with the learned potential PET-MAD, which propose the guest's sites, 4 runs (128 to 234 atoms): 80 to 1,416 s each on 16 vCPUs (AMD EPYC, Intel Xeon).", "r²SCAN relaxation, 3 runs (128 to 129 atoms): 159 to 274 s each on 8 vCPUs (AMD EPYC, Intel Xeon).", "r²SCAN single point, with a search for lower electronic states, in the DFT code, 6 runs (128 to 235 atoms): 33 to 246 s each on one H100.", "r²SCAN single point, with a search for lower electronic states, in the DFT code (129 atoms): 330 s on 16 vCPUs (AMD EPYC).", "PBEsol stresses of the perfect crystal, for its lattice, in the DFT code (2 atoms): 5 s on 16 vCPUs (AMD EPYC).", "PBEsol single point, with a search for lower electronic states, in the DFT code (129 atoms): 123 s on 16 vCPUs (AMD EPYC).", "PBEsol single point, with a search for lower electronic states, in the DFT code (128 atoms): 25 s on one H200.", "RPBE stresses of the perfect crystal, for its lattice, in the DFT code (2 atoms): 5 s on 16 vCPUs (AMD EPYC).", "RPBE single point, with a search for lower electronic states, in the DFT code (129 atoms): 194 s on 16 vCPUs (AMD EPYC).", "RPBE single point, with a search for lower electronic states, in the DFT code (128 atoms): 24 s on one H200.", "r²SCAN relaxation, 13 runs (234 to 235 atoms): 197 to 1,435 s each on 16 vCPUs (AMD EPYC, Intel Xeon).", "r²SCAN single point, with a search for lower electronic states, in the DFT code, 6 runs (234 to 235 atoms): 1,118 to 2,490 s each on 32 vCPUs (AMD EPYC, Intel Xeon).", "r²SCAN relaxation, 14 runs (234 to 235 atoms): 17 to 190 s each on one H100.", "PBEsol single point, with a search for lower electronic states, in the DFT code, 4 runs (234 to 235 atoms): 45 to 64 s each on one H100.", "PBEsol single point, with a search for lower electronic states, in the DFT code (234 atoms): 530 s on 32 vCPUs (Intel Xeon).", "RPBE single point, with a search for lower electronic states, in the DFT code, 4 runs (234 to 235 atoms): 57 to 73 s each on one H100.", "RPBE single point, with a search for lower electronic states, in the DFT code (234 atoms): 902 s on 32 vCPUs (AMD EPYC).", "r²SCAN relaxation, in which at least one calculation stopped for want of memory: 857 s on 16 vCPUs (AMD EPYC).", "r²SCAN relaxation (234 atoms): 1,301 s on 32 vCPUs (Intel Xeon)."]}